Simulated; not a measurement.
{"material": "amorphous Zn₇₁In₂₉ oxide", "family": "amorphous oxide semiconductors", "design": {"base": "Zn", "second": "In", "second_percent": 29, "third": null, "third_percent": 0, "fourth": null, "fourth_percent": 0}, "nominal_atomic_percent": {"In": 13.52, "O": 53.38, "Zn": 33.1}, "method": "One cell of this glass, which learned potentials quenched from the melt and DFT then relaxed. One cell's values scatter about the glass's. Springs kept the hot anions from pairing. So fast a quench leaves more disorder than a real glass has, and the composition may really crystallise or unmix. VASP then calculated the cells in r²SCAN+rVV10 at one k-point, without spin. A cell counts as relaxed if no force is over 0.15 eV/Å. A learned potential proposes how the ions follow a strain or a field, and directions in which it slides are pinned. That can leave one cell's modulus a fifth too high. The moduli are Voigt's averages, an upper bound. Neighbours are counted within 1.32 times the cation's usual distance to its three nearest anions, and their means are over the cations. The mean bond length averages each kind of bond's median. The formation energy is from the elements' crystals and molecules, whose runs had their own cutoff and k-meshes, with no correction. The electrons' responses are plain r²SCAN's. The spectrum is of independent electrons on a finer mesh, with the empty bands raised by HSE06's shift. Tauc's line is fitted where α is 30,000 to 200,000 per cm, and no gap is given where it ends well below the cells' lowest transitions. The index is at 633 nm, from ε∞ in a finite field, with that spectrum's dispersion.", "check_against_measurements": {"summary": "Against measurements on dense films and bulk glasses of oxides and oxynitrides, this method's mean error, and its root-mean-square error in a change, were: density 1% low and 5% (45 cases); Young's modulus 18% low and 21% (29 cases); index 1% high and 3% (34 cases); dielectric constant κ 3% low and 37% (76 cases); Tauc gap 13% low and 23% (31 cases, and 1 with no value). Over amorphous materials of all sorts, they were 1% high and 2% for 50 bond lengths, and 1% high and 13% for 53 coordination numbers. No formation energy or thermal conductivity was compared.", "properties": {"density": {"bar": "met", "least_change_taken_as_resolved": "12%"}, "Young's modulus": {"bar": "missed, with an error in a change of 21% (23% among films), against a bar of 11% and 64% for predicting no change", "least_change_taken_as_resolved": "26%"}, "refractive index": {"bar": "missed, with an error in a change of 4.1% among films, against a bar of 3.5% and 19% for predicting no change", "least_change_taken_as_resolved": "7%"}, "dielectric constant κ": {"bar": "missed, with an error in a change of 37% (45% among films), against a bar of 15% and 90% for predicting no change", "least_change_taken_as_resolved": "57%"}, "mean bond length": {"bar": "missed, with an error in a change of 2.7% among films, against a bar of 2% and 22% for predicting no change", "least_change_taken_as_resolved": "4%"}, "mean coordination number": {"bar": "missed, with an error in a change of 13% (15% among films), against a bar of 10% and 69% for predicting no change", "least_change_taken_as_resolved": "17%"}}}, "atoms_in_the_cell": {"In": 14, "O": 55, "Zn": 34}, "density_g_per_cm3": 6.155, "youngs_modulus_gpa": 104.275, "mean_coordination": 4.604, "mean_bond_length_angstrom": 2.048, "formation_energy_ev_per_atom": -1.61, "bulk_modulus_gpa": 98.983, "shear_modulus_gpa": 39.366, "failures": [], "structure_from_the_learned_potential": {"cubic_cell_side_angstrom": 10.841, "positions_angstrom": {"In": [[8.245, 8.845, 9.633], [10.253, 9.864, 4.166], [4.711, 5.235, 6.074], [4.236, 0.434, 2.633], [3.538, 5.083, 9.263], [1.102, 7.725, 9.802], [1.452, 1.542, 1.536], [4.484, 7.889, 3.869], [9.259, 3.475, 1.465], [9.621, 7.586, 1.858], [0.173, 1.478, 6.692], [10.804, 8.996, 7.306], [0.346, 3.564, 9.782], [7.375, 5.171, 4.038]], "O": [[0.393, 2.479, 4.864], [3.754, 3.752, 4.931], [2.439, 1.432, 6.491], [7.032, 2.28, 9.384], [5.584, 0.966, 4.264], [5.043, 1.914, 1.09], [10.422, 5.037, 0.434], [6.872, 3.222, 3.755], [10.467, 2.04, 0.494], [9.39, 4.04, 3.449], [2.382, 6.242, 10.611], [3.949, 3.108, 9.436], [4.129, 0.461, 9.051], [9.932, 7.723, 8.908], [1.468, 7.527, 7.63], [4.36, 5.033, 1.507], [5.766, 5.576, 9.871], [1.892, 3.396, 0.526], [2.851, 2.007, 2.975], [2.767, 10.704, 1.026], [1.615, 4.58, 8.421], [5.971, 3.634, 6.671], [5.38, 5.884, 4.198], [8.195, 7.236, 0.232], [4.227, 6.365, 7.739], [8.294, 6.839, 3.275], [6.277, 8.626, 4.851], [7.412, 4.29, 0.897], [7.913, 5.953, 5.951], [8.056, 1.527, 1.637], [1.331, 9.738, 9.233], [8.79, 9.442, 2.555], [9.136, 8.725, 5.916], [5.712, 7.54, 1.833], [0.844, 1.834, 8.713], [0.494, 8.077, 0.896], [10.574, 5.443, 5.805], [1.675, 5.13, 3.128], [9.065, 4.502, 8.895], [3.101, 6.87, 5.237], [0.413, 10.747, 2.485], [6.615, 0.363, 6.941], [2.883, 7.793, 2.458], [4.294, 8.361, 10.282], [8.741, 0.536, 4.566], [6.616, 10.184, 10.06], [0.775, 10.217, 5.753], [4.168, 9.53, 6.886], [6.831, 8.314, 8.101], [9.775, 10.832, 7.704], [8.957, 2.678, 6.575], [9.301, 10.474, 10.479], [3.605, 9.874, 4.155], [6.005, 10.153, 2.237], [0.016, 7.82, 3.751]], "Zn": [[10.797, 0.289, 9.5], [7.293, 7.789, 6.3], [2.375, 2.383, 4.792], [1.419, 5.227, 1.225], [8.324, 10.62, 6.378], [3.232, 7.895, 6.894], [5.254, 1.691, 9.967], [5.415, 10.308, 5.483], [9.544, 6.934, 4.973], [1.717, 6.966, 3.871], [7.157, 4.194, 9.67], [5.655, 9.205, 0.615], [2.903, 1.85, 8.315], [7.752, 0.903, 10.553], [6.448, 2.871, 1.913], [8.976, 4.613, 6.929], [3.735, 4.727, 3.275], [1.009, 5.732, 7.11], [0.323, 4.343, 4.269], [3.8, 3.352, 0.718], [9.566, 0.114, 1.496], [7.089, 8.519, 3.028], [5.474, 7.304, 9.017], [6.418, 5.994, 0.916], [3.119, 10.015, 10.033], [9.28, 6.074, 9.948], [5.564, 10.151, 8.262], [7.258, 0.499, 3.228], [9.024, 2.479, 4.608], [2.735, 10.463, 5.797], [7.16, 2.237, 7.393], [5.491, 2.653, 5.078], [1.71, 9.265, 1.91], [3.835, 6.986, 0.959]]}}, "structure_relaxed_by_dft": {"cubic_cell_side_angstrom": 10.831, "positions_angstrom": {"In": [[8.241, 8.849, 9.628], [10.234, 9.847, 4.162], [4.712, 5.236, 6.071], [4.239, 0.441, 2.625], [3.547, 5.085, 9.261], [1.111, 7.72, 9.788], [1.443, 1.548, 1.548], [4.484, 7.882, 3.854], [9.247, 3.473, 1.46], [9.626, 7.55, 1.841], [0.16, 1.478, 6.677], [10.799, 8.993, 7.304], [0.343, 3.574, 9.766], [7.366, 5.168, 4.028]], "O": [[0.386, 2.464, 4.844], [3.752, 3.75, 4.947], [2.432, 1.43, 6.479], [7.039, 2.276, 9.384], [5.575, 0.965, 4.258], [5.046, 1.902, 1.085], [10.407, 5.051, 0.455], [6.858, 3.218, 3.774], [10.456, 2.034, 0.493], [9.371, 4.046, 3.441], [2.371, 6.231, 10.598], [3.943, 3.109, 9.433], [4.118, 0.467, 9.035], [9.92, 7.717, 8.903], [1.467, 7.523, 7.622], [4.367, 5.015, 1.499], [5.762, 5.577, 9.863], [1.877, 3.387, 0.523], [2.865, 2.022, 2.963], [2.767, 10.707, 1.03], [1.625, 4.582, 8.413], [5.967, 3.637, 6.687], [5.374, 5.88, 4.189], [8.179, 7.24, 0.229], [4.231, 6.366, 7.734], [8.298, 6.82, 3.26], [6.277, 8.614, 4.842], [7.399, 4.292, 0.909], [7.903, 5.938, 5.944], [8.055, 1.539, 1.651], [1.319, 9.734, 9.214], [8.802, 9.417, 2.541], [9.138, 8.709, 5.904], [5.7, 7.535, 1.841], [0.833, 1.846, 8.692], [0.49, 8.091, 0.88], [10.572, 5.431, 5.797], [1.685, 5.11, 3.132], [9.073, 4.482, 8.902], [3.105, 6.857, 5.241], [0.423, 10.746, 2.501], [6.597, 0.368, 6.937], [2.877, 7.77, 2.456], [4.274, 8.352, 10.268], [8.728, 0.529, 4.566], [6.603, 10.175, 10.056], [0.768, 10.208, 5.745], [4.167, 9.527, 6.877], [6.839, 8.317, 8.093], [9.759, 10.818, 7.694], [8.955, 2.673, 6.567], [9.284, 10.472, 10.471], [3.608, 9.86, 4.136], [6.004, 10.145, 2.234], [0.023, 7.811, 3.738]], "Zn": [[10.78, 0.307, 9.497], [7.293, 7.777, 6.296], [2.372, 2.391, 4.785], [1.427, 5.223, 1.229], [8.302, 10.598, 6.379], [3.233, 7.896, 6.895], [5.249, 1.695, 9.946], [5.414, 10.299, 5.479], [9.541, 6.917, 4.963], [1.712, 6.947, 3.88], [7.146, 4.192, 9.668], [5.644, 9.191, 0.616], [2.895, 1.858, 8.3], [7.729, 0.903, 10.576], [6.427, 2.878, 1.93], [8.982, 4.614, 6.928], [3.734, 4.71, 3.273], [1.057, 5.726, 7.067], [0.319, 4.324, 4.257], [3.787, 3.333, 0.717], [9.568, 0.111, 1.495], [7.104, 8.511, 3.019], [5.478, 7.311, 9.006], [6.405, 5.989, 0.918], [3.106, 10.019, 10.019], [9.269, 6.075, 9.934], [5.553, 10.14, 8.262], [7.252, 0.498, 3.228], [8.978, 2.479, 4.592], [2.726, 10.452, 5.779], [7.167, 2.235, 7.393], [5.473, 2.634, 5.102], [1.71, 9.256, 1.921], [3.828, 6.971, 0.954]]}}, "run_times": ["melt and quench on the learned potential PET-MAD-S 1.6, 6 runs (103 atoms): 2,245 to 2,975 s each on 16 vCPUs (AMD EPYC, Intel Xeon).", "r²SCAN+rVV10 relaxation in VASP, 6 runs (103 atoms): 761 to 2,660 s each on 16 vCPUs (AMD EPYC, Intel Xeon).", "r²SCAN response to a field in VASP, 4 runs (103 atoms): 1,825 to 3,846 s each on 16 vCPUs (AMD EPYC, Intel Xeon).", "r²SCAN+rVV10 force constants in VASP, 4 runs (103 atoms): 1,741 to 3,863 s each on 16 vCPUs (AMD EPYC, Intel Xeon).", "r²SCAN+rVV10 elastic constants in VASP, 6 runs (103 atoms): 1,940 to 18,004 s each on 16 vCPUs (AMD EPYC).", "HSE06 levels in VASP, 4 runs (103 atoms): 259 to 407 s each on 16 vCPUs (AMD EPYC, Intel Xeon).", "r²SCAN optical spectrum in VASP, 4 runs (103 atoms): 1,417 to 1,812 s each on 16 vCPUs (AMD EPYC, Intel Xeon).", "r²SCAN response to a field in VASP (again, by damped steps, as the Born charges had missed their sum rule), 2 runs (103 atoms): 3,273 to 3,525 s each on 16 vCPUs (AMD EPYC, Intel Xeon)."]}